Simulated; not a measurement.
{"formula": "Sc6TeO12", "space_group": "R-3", "property": "point defect", "of": {"defect": "interstitial O"}, "method": {"name": "HSE06 supercell at one k-point, with the atoms held where r²SCAN left them after a search in PBEsol, and corrected for its size", "program": "VASP 6.6.1, with our DFT code for the band gap and the permittivities, and pydefect 0.10.1 for the correction"}, "notes": ["Charges from +2 to −2 were calculated, in a supercell of 114 atoms whose images lie 11.1 Å apart. There, at one mean-value k-point, away from Γ, VASP relaxed 16 defect structures with PBEsol, and then, with r²SCAN, the best at each charge that the defect held. A relaxation stops, often at its first step in the second functional, once it is predicted to gain under 4 meV more in the first or 8 meV in the second, and that gain is counted. One that runs out of steps may have up to 50 meV left. The size correction (after Kumagai and Oba) uses a static permittivity of 17.1 to 18.2 by axis.", "Each charge's spin was chosen at a k-point that splits degenerate levels, and in PBEsol unless another came close there, so a higher one may be the true one. Only its likeliest places were calculated, so a lower one may have been missed. Only the nearest neighbours are listed, so longer bonds may be left out.", "The remaining notes are on the crystal's structure and ground state.", "The gap in r²SCAN is typically 20 to 30% too narrow, by our tests."], "caution": "Some of these results are doubtful; see the notes after them.", "values": {"host_band_gap_eV": 5.4, "stable_charges": null, "transition_levels": [{"charges": "+2/+1", "above_valence_band_eV": 0.6, "below_conduction_band_eV": 4.8}, {"charges": "+1/0", "above_valence_band_eV": 1.22, "below_conduction_band_eV": 4.18}, {"charges": "0/-2", "above_valence_band_eV": 2.71, "below_conduction_band_eV": 2.7}]}, "structure": {"cell": {"a": 9.253, "c": 8.734}, "sites": [["Sc", "18f", 0.0342, 0.2491, 0.64], ["Te", "3a", 0, 0, 0], ["O", "18f", 0.0252, 0.2182, 0.3959], ["O", "18f", 0.0286, 0.1881, 0.8821]], "relaxed_in": "r²SCAN", "starting_structure": "a calculated one from the Materials Cloud three-dimensional crystals database, as copied in the data set Massive Atomic Diversity"}, "ground_state": {"method": "r²SCAN", "program": "our DFT code", "energy_above_hull_meV_per_atom": 0, "magnetic_order": "none"}, "notes_on_the_results": {"notes": ["VASP then ran HSE06 on five of the defect's structures and on the perfect cell, with the atoms held. Those are the states that were stable in r²SCAN or might become so, and the hybrid hasn't tested any other charge. The valence-band top is the perfect cell's highest level, moved by r²SCAN's step from its k-point to the true top, and the gap of 5.4 eV is HSE06's by our DFT code. These values leave out spin–orbit coupling, which hardly changes the ground state's gap.", "The study in r²SCAN has these doubts. A separate search, for the crystal's doping limits, found this defect lower, with a formation energy at the valence-band top of 12.14 eV at a charge of −3. So which charges are stable isn't settled, nor is any level or energy that this undercuts. The hybrid ran only on its structures, so a level beside a charge of −3 isn't settled here either.", "As the Fermi level rises through the gap, the defect's charge seems to go from +2 to +1, then 0, then −2. (+2/+1) lies 0.60 eV above the valence-band top and 4.80 eV below the conduction-band bottom. (+1/0) lies 1.22 eV above the valence-band top and 4.18 eV below the conduction-band bottom. (0/−2) lies 2.71 eV above the valence-band top and 2.70 eV below the conduction-band bottom. It takes more than one electron at once (negative U), and there the charge −1 lies 0.60 eV higher.", "Counting from the valence-band top, the study from r²SCAN's energies, in the same gap, has (+2/+1) at 0.43 eV; (+1/0) at 1.29 eV; (0/−2) at 2.51 eV.", "At a charge of −2, it has 3 Sc at 2.03 Å, 1 Te at 2.38 Å and 6 O at 2.41 to 2.46 Å. At a charge of 0, it has 1 O at 1.47 Å. At a charge of +1, with one unpaired electron and 81% of the atoms' spin on two O, it has 1 O at 1.36 Å. At a charge of +2, it has 2 O at 1.45 to 1.53 Å.", "At a charge of +1, HSE06 leaves a force of 1.6 eV/Å, net of any in the perfect cell, on an atom, so that state might gain up to some tenths of an eV by relaxing.", "In the study in r²SCAN, the last hole at a charge of +2 is bound hardly more deeply, if at all, than one that traps itself in the perfect crystal, which gains 0.67 eV with its self-interaction avoided. So it may belong or pass to the host, and that charge may not be stable. HSE06 often makes so wide a gap too narrow, by a few tenths of an eV or, in the widest, by over 2 eV, so levels may lie further from one edge or both than is given, and one just inside the true gap may be missed."], "on_the_method": {"known_error": "This sort of defect wasn't checked systematically, but donors' levels deeper than 0.1 eV were 0.3 eV from measured ones on average, and anion vacancies' 0.5 eV."}}, "run_times": {"this_property": ["Our DFT code, HSE06 single point with band energies (19 atoms, 3×3×3 k-mesh, bands at 5 k-points): 76 s on 16 vCPUs (AMD EPYC).", "Our DFT code, r²SCAN single point with band energies (19 atoms, 100 k-points, bands at 4 k-points): 11 s on 4 vCPUs (AMD EPYC).", "Our DFT code, r²SCAN DFPT Γ-point phonons, permittivity and Born charges with their ground state (19 atoms, 54 k-points, further k-points of its own for the field's response): 33 s on 16 vCPUs (AMD EPYC).", "pydefect, finite-size charge corrections, 19 runs: 2 to 3 s each on 4 vCPUs, summing to 47 s.", "Its runs, timed or not, include those on the perfect crystal, and the semilocal search for the defect's structures."]}}